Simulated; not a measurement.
{"formula": "Na2Ta4O11", "space_group": "R-3c", "property": "point defect", "of": {"defect": "Ni on Ta's site", "site": ["Ta", "18e", 0.3633, 0, 0.25]}, "method": {"name": "r²SCAN supercell at one k-point, searched from several starting structures in PBEsol, relaxed in VASP, given its energies by single points in our DFT code, corrected for its size, and set against HSE06's band edges", "program": "VASP 6.6.1 for the supercells' structures, with our DFT code for their energies, our DFT code for the band edges and the permittivity, and pydefect 0.10.1 for the correction", "known_error": "Twenty-nine levels of Ti to Cu, nearly all in tetrahedral semiconductors, were 0.2 eV from measured ones on average, but both in gaps of over 3.5 eV were 0.8 too high; formation energies were 0.5 eV off for Schottky and Frenkel pairs, nearly all in halides, and a like calculation of neutral oxygen vacancies was 0.8 eV off. All those tests but the oxygen vacancies' had VASP's energies for the supercells, and not our DFT code's. The cells weren't relaxed again in our DFT code, which would usually change the energies only slightly. A capture's relaxation and emission peak are more sensitive to that."}, "notes": ["The remaining notes are on the crystal's structure and ground state.", "In a wide-gap oxide of Ti, V, Nb, Ta, Mo or W, the gap in r²SCAN is typically 0 to 15% below the measured edge of absorption, by our tests.", "With spin–orbit coupling a gap in r²SCAN is usually too narrow, so it needn't be nearer the real one than the gap without."], "caution": "Some of these results are doubtful; see the notes after them.", "structure": {"cell": {"a": 6.212, "c": 36.685}, "sites": [["Na", "12c", 0, 0, 0.1655], ["Ta", "6b", 0, 0, 0], ["Ta", "18e", 0.3633, 0, 0.25], ["O", "12c", 0, 0, 0.0939], ["O", "18e", 0.752, 0, 0.25], ["O", "36f", 0.0319, 0.2775, 0.5307]], "relaxed_in": "r²SCAN", "starting_structure": "a measured one from the Crystallography Open Database"}, "values": {"host_band_gap_eV": 5.01, "stable_charges": [3, 2, 1, -1, -2, -3], "further_charges_may_be_stable": true, "transition_levels": [{"charges": "+3/+2", "above_valence_band_eV": 0.23, "below_conduction_band_eV": 4.78}, {"charges": "+2/+1", "above_valence_band_eV": 0.97, "below_conduction_band_eV": 4.04}, {"charges": "+1/-1", "above_valence_band_eV": 1.27, "below_conduction_band_eV": 3.74}, {"charges": "-1/-2", "above_valence_band_eV": 2.16, "below_conduction_band_eV": 2.85}, {"charges": "-2/-3", "above_valence_band_eV": 2.52, "below_conduction_band_eV": 2.49}], "formation_energy_with_fermi_level_at_valence_band_top_eV": {"+3": 0.88, "+2": 1.11, "+1": 2.09, "-1": 4.63, "-2": 6.8, "-3": 9.31}, "formation_energy_with_fermi_level_in_mid_gap_eV": 1.78, "growth_for_these_energies": {"favours_the_defect": "most", "chemical_potentials_from_elements_at_0_K_eV": {"Ni": -1.24, "Ta": -8.21}, "in_equilibrium_with": ["O₂ gas at 1000 K and 1 bar", "solid NaTaO₃ from the Materials Project", "solid NiTa₂O₆ from the Materials Project"]}, "unpaired_electrons": {"+3": 4, "+2": 1, "+1": 0, "-1": 0, "-2": 1, "-3": 2}, "capture_of_a_carrier": {"charge_before": -3, "captures": "hole", "zero_phonon_line_eV": 2.52, "relaxation_energy_eV": 0.89, "mean_phonon_energy_meV": 73, "huang_rhys_factor": 12.1, "classical_barrier_to_nonradiative_capture_eV": 0.75, "emission_peak_if_radiative_eV": 1.63, "emission_width_at_300_K_eV": 0.64}}, "ground_state": {"method": "r²SCAN", "program": "our DFT code", "energy_above_hull_meV_per_atom": 0, "magnetic_order": "none"}, "notes_on_the_results": {"notes": ["Charges from +3 to −3 were calculated, in a supercell of 102 atoms whose images lie 10.8 Å apart. There, at one mean-value k-point, away from Γ, VASP relaxed 33 defect structures with PBEsol, and then, with r²SCAN, the best at each charge that the defect held. A relaxation stops, often at its first step in the second functional, once it is predicted to gain under 4 meV more in the first or 8 meV in the second, and that gain is counted. One that runs out of steps may have up to 50 meV left. The size correction (after Kumagai and Oba) uses a static permittivity of 43 to 75 by axis. Of two sites it is on the one that is lowest at a charge of −3, by 0.23 eV in PBEsol. Its other charges were started only there, and on another site its levels may differ.", "Aligned by the mean electrostatic potential, HSE06's valence-band top lies 0.71 eV below r²SCAN's, and its conduction-band bottom 0.31 eV above r²SCAN's, whose gap is 3.99 eV with the supercell's settings. These values leave out spin–orbit coupling, which narrows the ground state's gap by 0.13 eV. Unless it is said below, a deep level stays put while those edges move, so its depth changes by that edge's shift.", "The formation energies and levels are from single points in our DFT code with r²SCAN, at the same k-point, on the structures that VASP relaxed: the perfect cell's and the defect's at charges of +3, +2, +1, 0, −1, −2 and −3, and also as the trapped hole distorts it. The elements' energies are our DFT code's too, as the chemical potentials are. The structures, the spins, the orbitals that decide which states count and the relaxation that follows a capture are VASP's. So are r²SCAN's own gap and band edges above, and the energy by which the perfect crystal traps a carrier, which therefore compares only roughly with the energies here.", "The level (+1/−1) takes more than one electron at once, but there the charge 0 lies 0.06 eV higher with its hole self-trapped (and its self-interaction taken out), so near that a negative U isn't shown.", "At a charge of −3, with two unpaired electrons and 84% of the atoms' spin on one Ni, it has 6 O at 1.98 to 2.06 Å, where Ta had 6 O at 1.96 to 2.02 Å. At a charge of −2, with one unpaired electron and 76% of the atoms' spin on one Ni, it has 6 O at 1.87 to 2.07 Å, where Ta had 6 O at 1.96 to 2.02 Å. At a charge of −1, it has 6 O at 1.88 to 1.95 Å, where Ta had 6 O at 1.96 to 2.02 Å. At a charge of +1, it has 6 O at 1.84 to 2.02 Å, where Ta had 6 O at 1.96 to 2.02 Å, and lies 0.3 Å off the site, and one O atom has moved 1.1 Å off its site, and two O have formed a bond of 1.45 Å. At a charge of +2, with one unpaired electron and 67% of the atoms' spin on one O, it has 6 O at 1.81 to 2.02 Å, where Ta had 6 O at 1.96 to 2.02 Å, and lies 0.3 Å off the site, and one O atom has moved 1.2 Å off its site, and two O have formed a bond of 1.43 Å.", "At a charge of −3 the defect can capture a hole from the valence-band top, which frees 2.52 eV. The atoms then move, by 1.6 amu^½ Å in mass-weighted distance, and give 0.89 eV to phonons, so the emission peaks at 1.63 eV. Of that relaxation, 0.37 eV is the correction for the cell's size, mostly for the ions' polarisation beyond it. The motion and its forces are only those within the cell. By the forces that set off that motion, the phonons' mean energy is 73 meV, and so the Huang–Rhys factor is 12. That makes the band 0.60 eV wide at half its height in the cold, and 0.64 eV at 300 K. The two states' parabolas cross 0.75 eV up, which is the classical barrier to capture without light. Any error in HSE06's gap passes into these energies. Stiff modes rule the phonons' mean energy, so the Huang–Rhys factor is a lower bound. This isn't the light of a transition within Ni's own d or f shells, which wasn't calculated. The hole is taken from its band's edge, though by this method it first traps itself in this crystal, by 0.77 eV, which would lower the zero-phonon line by as much. In our tests in GaN, this method's emission peaks were 0.15 to 0.9 eV too low.", "Where Ni has a partly filled d or f shell, its levels are less sure, since r²SCAN misplaces such a shell. That near the valence-band top, and at so high a charge, (+3/+2) may not lie in the gap at all, given the error of the correction for the cell's size. Not every starting structure settled in the search for a distortion that traps a hole at a charge of −1, so a lower state at a charge of 0 may have been missed.", "With the Fermi level at the valence-band top, the formation energy is 3.42 eV at a charge of 0. By these runs that charge is never stable.", "O₂ is taken as no richer than at 1000 K and 1 bar, and all else is at 0 K. With the Fermi level less than 1.91 eV below the conduction-band bottom its energy is below zero, so it would form until it had pushed the Fermi level back.", "The level (+3/+2) lies inside r²SCAN's own valence band, and would leave the gap if it moved with that edge to HSE06's. By this method, the last hole at a charge of +3 is bound hardly more deeply, if at all, than one that traps itself in the perfect crystal, which gains 0.77 eV with its self-interaction avoided. So it may belong or pass to the host, and that charge may not be stable. Its structure at a charge of +3 isn't described here, and may differ by bonds that are broken or made. Only the nearest neighbours are listed, so longer bonds may be left out. In such a compound of Ta, HSE06's gap may be too wide as well as too narrow, and the levels' depths err with it. The edges' error also passes into the formation energies of charged states, and of those with a shallow or localised carrier.", "The remaining notes are on the crystal's structure and ground state.", "The ground state's band edges weren't searched for again with spin–orbit coupling, so its gap with that may be too wide."]}, "run_times": {"this_property": ["Our DFT code, r²SCAN single point (34 atoms, 32 k-points): 26 s on 4 vCPUs (Intel Xeon).", "Our DFT code, HSE06 single point (34 atoms, 16 k-points): 34 s on 16 vCPUs (AMD EPYC).", "Our DFT code, r²SCAN single point with band energies (34 atoms, 50 k-points, bands at 4 k-points): 13 s on 4 vCPUs (AMD EPYC).", "Our DFT code, r²SCAN DFPT Γ-point phonons, permittivity and Born charges with their ground state (34 atoms, 32 k-points, further k-points of its own for the field's response): 93 s on 16 vCPUs (AMD EPYC).", "pydefect, finite-size charge corrections, 58 runs: 2 to 4 s each on 4 vCPUs, summing to 2.1 min.", "Our DFT code, r²SCAN single point, 9 runs (102 atoms, 1 k-point): from 36 s to 4.6 min (spin-polarised, charged cell) on 4 vCPUs (Intel Xeon), summing to 21 min.", "Our DFT code, r²SCAN single point with band energies (34 atoms, 50 k-points, bands at 13 k-points): 44 s on 4 vCPUs (Intel Xeon).", "Its runs, timed or not, include those on the perfect crystal, and any on an element, but not those behind its hull of competing phases."]}}